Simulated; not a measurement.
{"formula": "Ca3Rh2Zn", "space_group": "R-3c", "property": "electric field gradients and quadrupole couplings", "method": {"name": "r²SCAN", "program": "dft", "known_error": "In our tests on 74 crystals, 83 quadrupole couplings of various elements lay typically 10% from the measured ones, and within 25% four times in five, though small ones can be far off."}, "notes": ["The gradients are for atoms at rest. Vzz is the tensor's principal value of largest size. A coupling is the size of eQVzz/h, for the isotope's tabulated quadrupole moment Q (Stone, IAEA, INDC(NDS)-0833, 2021)."], "caution": "Some of these results are doubtful; see the notes after them.", "values": {"sites": {"Ca": {"Vzz_1e21_V_per_m2": 2.76, "asymmetry": 0.16, "isotope": "43Ca", "quadrupole_coupling_size_MHz": 2.72, "highest_NQR_line_MHz": 0.581}, "Rh": {"Vzz_1e21_V_per_m2": -5.54, "asymmetry": 0.0}, "Zn": {"Vzz_1e21_V_per_m2": -9.85, "asymmetry": 0.0, "Vzz_axis": "along c (towards a neighbouring Rh)", "isotope": "67Zn", "quadrupole_coupling_size_MHz": 29.1, "highest_NQR_line_MHz": 8.72}}}, "structure": {"cell": {"a": 8.227, "c": 14.832}, "sites": [["Ca", "18e", 0.3191, 0, 0.25], ["Rh", "12c", 0, 0, 0.1625], ["Zn", "6b", 0, 0, 0]], "relaxed_in": "r²SCAN", "starting_structure": "a calculated one from the Alexandria database"}, "ground_state": {"method": "r²SCAN", "program": "dft", "energy_above_hull_meV_per_atom": 79, "magnetic_order": "none"}, "notes_on_the_results": {"notes": ["At Ca and Rh, a coarser mesh of k-points may change the gradient by up to a quarter, or by 0.04 × 10²¹ V/m² where it is small."]}, "run_times": {"this_property": ["r²SCAN single point with electric field gradients (12 atoms, 640 k-points): 9 s on 16 vCPUs (AMD EPYC).", "r²SCAN single point with electric field gradients (12 atoms, 400 k-points): 24 s on 4 vCPUs (AMD EPYC).", "Together these used 4.0 vCPU-minutes."]}}